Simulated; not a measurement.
{"formula": "Al2GeO5", "space_group": "Pnnm", "property": "Seebeck coefficient against doping and temperature", "of": {"carriers": "holes"}, "method": {"name": "Boltzmann equation at a constant relaxation time, on r²SCAN's bands with spin–orbit coupling", "program": "The DFT code and BoltzTraP2 26.3.1", "known_error": "In our only tests with gaps over 1 eV in r²SCAN, on three oxides and TiCoSb, whose gaps reach 2.2 eV, it fell short of all 14 measured coefficients, typically by a third. Our checks add no k-points between the lines that a note describes, so a value can occasionally be off by several times what they show, above all where many bands cross near an edge, as in a supercell."}, "notes": ["Each mass is that of one parabolic band with as many holes and the same conductivity or Seebeck coefficient.", "The values without an axis are for grains of all orientations side by side.", "While one sign of carrier conducts, the coefficient depends on how the relaxation time changes with energy, and not on its length. The second set of values has scattering in proportion to the density of states, which in doped crystals missed measurements by more, nearly always falling short, and sometimes had the wrong sign.", "The highest power factor is sought among the dopings of 10¹⁷ to 10²¹ per cm³ that give the coefficient the carriers' own sign, and leave the Fermi level within 0.5 eV of the gap.", "Doping only moves the Fermi level in the static crystal's bands, which is crude at 10²¹ per cm³. Phonon drag and polarons are left out, and whether the crystal can be so doped or so heated isn't calculated.", "The remaining notes are on the crystal's structure and ground state.", "The gap in r²SCAN is typically 20 to 30% too narrow, by our tests."], "caution": "The crystal's structure or ground state is in some doubt; see the notes after the results.", "structure": {"cell": {"a": 7.933, "b": 8.049, "c": 5.664}, "sites": [["Al", "4e", 0, 0, 0.2431], ["Al", "4g", 0.1287, 0.3621, 0], ["Ge", "4g", 0.2461, 0.7531, 0], ["O", "4g", 0.0717, 0.1387, 0], ["O", "4g", 0.0973, 0.5969, 0], ["O", "4g", 0.4328, 0.6359, 0], ["O", "8h", 0.2281, 0.8775, 0.2511]], "relaxed_in": "r²SCAN", "starting_structure": "a calculated one from the Alexandria database"}, "values": {"net_doping_per_cm3": [1e+18, 1e+19, 1e+20, 1e+21], "seebeck_coefficient_microvolt_per_K": {"300 K": [663, 465, 270, 106], "600 K": [751, 553, 356, 168], "900 K": [791, 593, 395, 199]}, "seebeck_coefficient_with_scattering_by_density_of_states_microvolt_per_K": {"300 K": [608, 410, 216, 56], "600 K": [696, 497, 301, 120], "900 K": [746, 547, 350, 159]}, "seebeck_coefficient_by_axis_microvolt_per_K": {"a": {"300 K": [651, 453, 258, 88], "600 K": [729, 530, 333, 143], "900 K": [769, 571, 373, 178]}, "b": {"300 K": [null, null, null, 115], "600 K": [760, 562, 365, 176], "900 K": [798, 599, 401, 204]}, "c": {"300 K": [null, null, null, null], "600 K": [null, null, null, null], "900 K": [null, null, null, null]}}, "conductivity_over_relaxation_time_1e18_per_ohm_m_s": {"300 K": [null, null, null, 7.7], "600 K": [null, null, null, 6.6], "900 K": [null, 0.059, 0.59, 5.4]}, "conductivity_over_relaxation_time_by_axis_1e18_per_ohm_m_s": {"a": {"300 K": [0.0095, 0.094, 0.92, 7.4], "600 K": [0.0068, 0.068, 0.67, 5.6], "900 K": [0.005, 0.05, 0.49, 4.3]}, "b": {"300 K": [null, null, null, 13], "600 K": [0.013, 0.13, 1.3, 12], "900 K": [0.011, 0.11, 1.1, 10]}, "c": {"300 K": [null, null, null, null], "600 K": [null, null, null, null], "900 K": [null, null, null, null]}}, "fermi_level_below_the_valence_band_top_eV": {"300 K": [-0.14, -0.08, -0.01, 0.08], "600 K": [-0.33, -0.21, -0.09, 0.05], "900 K": [-0.55, -0.37, -0.19, 0.0]}, "conductivity_mass_in_electron_masses": {"300 K": [null, null, null, 3.6], "600 K": [null, null, null, 4.3], "900 K": [null, 4.8, 4.8, 5.2]}, "seebeck_mass_in_electron_masses": {"300 K": [3.7, 3.7, 3.7, 3.9], "600 K": [3.7, 3.7, 3.7, 3.6], "900 K": [3.3, 3.3, 3.3, 3.2]}, "highest_power_factor_over_relaxation_time_1e10_W_per_m_K2_s": {"300 K": null, "600 K": null, "900 K": null}, "doping_at_that_power_factor_per_cm3": {"300 K": null, "600 K": null, "900 K": null}, "seebeck_coefficient_at_that_power_factor_microvolt_per_K": {"300 K": null, "600 K": null, "900 K": null}, "gap_of_these_bands_eV": 4.52}, "ground_state": {"method": "r²SCAN", "program": "dft", "energy_above_hull_meV_per_atom": 22, "magnetic_order": "none"}, "notes_on_the_results": {"notes": ["The bands have a gap of 4.52 eV, against a gap of 4.52 eV without spin–orbit coupling.", "Within 0.3 eV of their top, the valence bands have maxima at Γ (one valley) and at the zone-boundary point k = (0.5, 0, 0.5) (one valley, 0.14 eV lower). Here k is in the reciprocal axes of the conventional cell. Valleys with a barrier of under 15 meV between them count as one. Where two bands cross, the interpolation can make the crossing look like a valley.", "The sums count the calculated bands' states within 1.2 eV of the band edges, with BoltzTraP2's limit on the Fermi function's argument (fd._FD_XMAX) set to 60. For the second set, our script finds the mean squared velocity at each energy in bins of 0.005 meV, on up to eight randomly shifted k-meshes.", "BoltzTraP2 interpolated the bands from 372 k-points that symmetry leaves distinct, and misses further points near the edges by about 1 meV. The crystal's lattice planes lie up to 8.0 Å apart, so each k-point near a band edge was put on a line of 12 across the zone, at right angles to those planes. As a check, the sums were repeated with lines of half as many, and with a Fourier series that is smoother from one line to the next, each time with other random shifts. That changes the given tables of Seebeck coefficients and conductivities by 5% or less, with a coefficient's size taken as at least 86 μV/K and at most 500. Any that it changes by over 5%, or doesn't give, is null, as is an axis's coefficient wherever its conductivity is. So is any mass or power factor that rests on one, or itself changes by over 10%, or whose best doping isn't settled.", "The remaining notes are on the crystal's structure and ground state.", "The crystal lies 22 meV per atom above another structure of this formula, one built by analogy with a form of Al₂SiO₅, in space group P-1."]}, "run_times": {"this_property": ["r²SCAN+SOC single point with band energies, 5 runs (32 atoms, 24 k-points): from 30 s (bands at 25 k-points) to 2.2 min (bands at 138 k-points) on 16 vCPUs, summing to 5.5 min.", "BoltzTraP2, band interpolation and Boltzmann transport, 3 runs (32 atoms, 16 bands): from 15 s (239 irreducible k-points) to 16 s (372 irreducible k-points) on 4 vCPUs (AMD EPYC), summing to 46 s.", "BoltzTraP2, band interpolation and search for valleys (32 atoms, 16 bands, 102 irreducible k-points): 2 s on 4 vCPUs (AMD EPYC).", "Together these used 90 vCPU-minutes."]}}